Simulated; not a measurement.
{"formula": "C16H16N4O", "space_group": "P-1", "property": "electric field gradients and quadrupole couplings", "method": {"name": "r²SCAN+rVV10", "program": "dft", "known_error": "In our tests on 74 crystals, 83 quadrupole couplings of various elements lay typically 10% from the measured ones, and within 25% four times in five, though small ones can be far off."}, "notes": ["The gradients are for atoms at rest. Vzz is the tensor's principal value of largest size. A coupling is the size of eQVzz/h, for the isotope's tabulated quadrupole moment Q (Stone, IAEA, INDC(NDS)-0833, 2021). A site's number counts its element's sites in the structure's order.", "Our tests had no ²H, and no ¹⁴N in a molecule. Where water or a CH₃, NH₃ or NH₄ group turns, a measured coupling is an average, and can be far smaller.", "The remaining notes are on the crystal's structure and ground state.", "In a crystal of molecules, the gap in r²SCAN+rVV10 was typically 35 to 45% narrower than by G₀W₀ in our tests."], "caution": "Some of these results are doubtful; see the notes after them.", "structure": {"cell": {"a": 7.341, "b": 7.047, "c": 13.441, "alpha": 80.68, "beta": 81.97, "gamma": 86.29}, "sites": [["C", "2i", 0.0515, 0.2287, 0.0128], ["C", "2i", 0.0758, 0.2927, 0.6673], ["C", "2i", 0.1223, 0.7193, 0.0156], ["C", "2i", 0.14, 0.3823, 0.7399], ["C", "2i", 0.1327, 0.3544, 0.5649], ["C", "2i", 0.1814, 0.2556, 0.9216], ["C", "2i", 0.1994, 0.0938, 0.3258], ["C", "2i", 0.239, 0.0901, 0.1315], ["C", "2i", 0.2444, 0.5695, 0.1771], ["C", "2i", 0.2658, 0.5274, 0.7108], ["C", "2i", 0.2562, 0.5009, 0.535], ["C", "2i", 0.2858, 0.0471, 0.2329], ["C", "2i", 0.3085, 0.0098, 0.401], ["C", "2i", 0.3019, 0.7196, 0.9502], ["C", "2i", 0.3242, 0.5855, 0.6081], ["C", "2i", 0.4587, 0.9153, 0.3527], ["H", "2i", -0.0173, 0.1758, 0.691], ["H", "2i", 0.0713, 0.1774, 0.3358], ["H", "2i", 0.0795, 0.2878, 0.5084], ["H", "2i", 0.2111, 0.4198, 0.2032], ["H", "2i", 0.2548, 0.6412, 0.2419], ["H", "2i", 0.2823, 0.0157, 0.4815], ["H", "2i", 0.3142, 0.5953, 0.7682], ["H", "2i", 0.2853, 0.8027, 0.8761], ["H", "2i", 0.299, 0.5502, 0.455], ["H", "2i", 0.3436, 0.0499, 0.0714], ["H", "2i", 0.3505, 0.5726, 0.9403], ["H", "2i", 0.3763, 0.5777, 0.1287], ["H", "2i", 0.4213, 0.6993, 0.5857], ["H", "2i", 0.4074, 0.7824, 0.9829], ["H", "2i", 0.4271, 0.1674, 0.6171], ["H", "2i", 0.4694, 0.1225, 0.8021], ["O", "2i", 0.3529, 0.2281, 0.9066], ["N", "2i", 0.0772, 0.3271, 0.8442], ["N", "2i", 0.0831, 0.1741, 0.1121], ["N", "2i", 0.1075, 0.6669, 0.1171], ["N", "2i", 0.4444, 0.9402, 0.2519]], "relaxed_in": "r²SCAN+rVV10", "starting_structure": "a measured one from the Crystallography Open Database"}, "values": {"sites": {"C1": {"Vzz_1e21_V_per_m2": 1.05, "asymmetry": 0.28}, "C2": {"Vzz_1e21_V_per_m2": 2.94, "asymmetry": 0.19}, "C3": {"Vzz_1e21_V_per_m2": -2.66, "asymmetry": 0.31}, "C4": {"Vzz_1e21_V_per_m2": -2.94, "asymmetry": 0.44}, "C5": {"Vzz_1e21_V_per_m2": 3.01, "asymmetry": 0.07}, "C6": {"Vzz_1e21_V_per_m2": -2.42, "asymmetry": 0.32}, "C7": {"Vzz_1e21_V_per_m2": 1.55, "asymmetry": 0.15}, "C8": {"Vzz_1e21_V_per_m2": 2.65, "asymmetry": 0.23}, "C9": {"Vzz_1e21_V_per_m2": 3.95, "asymmetry": 0.08}, "C10": {"Vzz_1e21_V_per_m2": 2.93, "asymmetry": 0.2}, "C11": {"Vzz_1e21_V_per_m2": 3.06, "asymmetry": 0.07}, "C12": {"Vzz_1e21_V_per_m2": -1.94, "asymmetry": 0.58}, "C13": {"Vzz_1e21_V_per_m2": 1.6, "asymmetry": 0.07}, "C14": {"Vzz_1e21_V_per_m2": 1.18, "asymmetry": 0.42}, "C15": {"Vzz_1e21_V_per_m2": 3.06, "asymmetry": 0.07}, "C16": {"Vzz_1e21_V_per_m2": -2.28, "asymmetry": 0.08}, "H1": {"Vzz_1e21_V_per_m2": 2.78, "asymmetry": 0.06, "isotope": "2H", "quadrupole_coupling_size_MHz": 0.192, "highest_NQR_line_MHz": 0.147}, "H2": {"Vzz_1e21_V_per_m2": 2.97, "asymmetry": 0.06, "isotope": "2H", "quadrupole_coupling_size_MHz": 0.205, "highest_NQR_line_MHz": 0.157}, "H3": {"Vzz_1e21_V_per_m2": 2.9, "asymmetry": 0.05, "isotope": "2H", "quadrupole_coupling_size_MHz": 0.2, "highest_NQR_line_MHz": 0.153}, "H4": {"Vzz_1e21_V_per_m2": 2.72, "asymmetry": 0.06, "isotope": "2H", "quadrupole_coupling_size_MHz": 0.188, "highest_NQR_line_MHz": 0.144}, "H5": {"Vzz_1e21_V_per_m2": 2.76, "asymmetry": 0.08, "isotope": "2H", "quadrupole_coupling_size_MHz": 0.19, "highest_NQR_line_MHz": 0.147}, "H6": {"Vzz_1e21_V_per_m2": 3.01, "asymmetry": 0.07, "isotope": "2H", "quadrupole_coupling_size_MHz": 0.208, "highest_NQR_line_MHz": 0.16}, "H7": {"Vzz_1e21_V_per_m2": 2.93, "asymmetry": 0.06, "isotope": "2H", "quadrupole_coupling_size_MHz": 0.202, "highest_NQR_line_MHz": 0.155}, "H8": {"Vzz_1e21_V_per_m2": 2.81, "asymmetry": 0.03, "isotope": "2H", "quadrupole_coupling_size_MHz": 0.194, "highest_NQR_line_MHz": 0.147}, "H9": {"Vzz_1e21_V_per_m2": 2.88, "asymmetry": 0.06, "isotope": "2H", "quadrupole_coupling_size_MHz": 0.199, "highest_NQR_line_MHz": 0.152}, "H10": {"Vzz_1e21_V_per_m2": 2.65, "asymmetry": 0.07, "isotope": "2H", "quadrupole_coupling_size_MHz": 0.183, "highest_NQR_line_MHz": 0.141}, "H11": {"Vzz_1e21_V_per_m2": 2.69, "asymmetry": 0.03, "isotope": "2H", "quadrupole_coupling_size_MHz": 0.186, "highest_NQR_line_MHz": 0.141}, "H12": {"Vzz_1e21_V_per_m2": 2.74, "asymmetry": 0.1, "isotope": "2H", "quadrupole_coupling_size_MHz": 0.189, "highest_NQR_line_MHz": 0.147}, "H13": {"Vzz_1e21_V_per_m2": 2.84, "asymmetry": 0.05, "isotope": "2H", "quadrupole_coupling_size_MHz": 0.196, "highest_NQR_line_MHz": 0.15}, "H14": {"Vzz_1e21_V_per_m2": 2.71, "asymmetry": 0.04, "isotope": "2H", "quadrupole_coupling_size_MHz": 0.187, "highest_NQR_line_MHz": 0.143}, "H15": {"Vzz_1e21_V_per_m2": 2.95, "asymmetry": 0.1, "isotope": "2H", "quadrupole_coupling_size_MHz": 0.204, "highest_NQR_line_MHz": 0.158}, "H16": {"Vzz_1e21_V_per_m2": 2.7, "asymmetry": 0.17, "isotope": "2H", "quadrupole_coupling_size_MHz": 0.187, "highest_NQR_line_MHz": 0.148}, "O": {"Vzz_1e21_V_per_m2": -12.1, "asymmetry": 0.98, "isotope": "17O", "quadrupole_coupling_size_MHz": 7.5, "highest_NQR_line_MHz": 1.99}, "N1": {"Vzz_1e21_V_per_m2": -11.0, "asymmetry": 0.57, "Vzz_axis": "at 90° to its shortest bond (to C)", "isotope": "14N", "quadrupole_coupling_size_MHz": 5.42, "highest_NQR_line_MHz": 4.85}, "N2": {"Vzz_1e21_V_per_m2": -8.96, "asymmetry": 0.05, "Vzz_axis": "at 54° to its shortest bond (to C)", "isotope": "14N", "quadrupole_coupling_size_MHz": 4.43, "highest_NQR_line_MHz": 3.38}, "N3": {"Vzz_1e21_V_per_m2": -10.5, "asymmetry": 0.66, "Vzz_axis": "at 84° to its shortest bond (to C)", "isotope": "14N", "quadrupole_coupling_size_MHz": 5.17, "highest_NQR_line_MHz": 4.73}, "N4": {"Vzz_1e21_V_per_m2": -3.96, "asymmetry": 0.54, "Vzz_axis": "at 89° to the line to its nearest atom, an H", "isotope": "14N", "quadrupole_coupling_size_MHz": 1.96, "highest_NQR_line_MHz": 1.73}}}, "ground_state": {"method": "r²SCAN+rVV10", "program": "dft", "energy_above_hull_meV_per_atom": 218, "magnetic_order": "none"}, "notes_on_the_results": {"notes": ["By Löwdin's projections, N1's p orbital along the axis of Vzz holds 1.59 electrons, and the two across it 1.12 each on average; N2's p orbital along the axis of Vzz holds 1.61 electrons, and the two across it 1.16 each on average; N3's p orbital along the axis of Vzz holds 1.55 electrons, and the two across it 1.11 each on average. These counts move charge from anions to cations, so they compare only between sites with like neighbours, and to about 0.03 electron. In our tests such counts followed large changes of a gradient, but not always those of about 10%.", "Where the asymmetry is near 1, Vzz's sign and axis say little."]}, "run_times": {"this_property": ["r²SCAN+rVV10 single point with electric field gradients (74 atoms, 72 k-points): 34 s on 16 vCPUs (AMD EPYC).", "r²SCAN+rVV10 single point (74 atoms, 72 k-points): 48 s on 16 vCPUs (AMD EPYC).", "Together these used 22 vCPU-minutes."]}}